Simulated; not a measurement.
{"formula": "Cs2CoCrS4", "space_group": "Fddd", "property": "magnetic ground state among collinear orders", "method": {"name": "r²SCAN+rVV10", "program": "dft", "known_error": "On insulators without a U in our tests, it told rightly whether a magnet has a net moment or is an antiferromagnet in 124 of 135, missed measured ordered moments by 0.4 μB on average, and gave an order to 9 of 22 that really have none. Its competing phases and elements may have used any of our builds. Put on one zero, their energies agreed within 0.13 meV per atom in nine of ten, but about one magnetic run in fifty ended in another state."}, "notes": ["The moments are spins alone, and a site's is that within a sphere whose radius is about 0.4 of its atom's shortest bond.", "r²SCAN's large moments can open a gap in a chalcogenide or pnictide of Fe, Co or Ni that is really a metal, as FeSe is, though a real gap may also be over twice as wide."], "caution": "Some of these results are doubtful; see the notes after them.", "values": {"magnetic_order": "ferrimagnetic", "kind_of_order_is_decided_in_this_method": false, "net_moment_μB_per_formula_unit": 1.0, "magnetisation_T": 0.052, "site_moments_μB": {"Co": 2.15, "Cr": -1.67, "S": 0.11}}, "structure": {"origin_choice": 2, "cell": {"a": 5.398, "b": 13.775, "c": 24.347}, "sites": [["Cs", "16g", 0.125, 0.125, 0.4479], ["Co", "8a", 0.125, 0.125, 0.125], ["Cr", "8b", 0.125, 0.125, 0.625], ["S", "32h", 0.1171, 0.287, 0.9263]], "relaxed_in": "r²SCAN+rVV10", "starting_structure": "a calculated one from the Alexandria database"}, "ground_state": {"method": "r²SCAN+rVV10", "program": "dft", "energy_above_hull_meV_per_atom": 0}, "notes_on_the_results": {"notes": ["The magnetic order is undecided, since the lowest states are too close to rank with confidence. One of them has opposed spins and no net moment, and the values are for another. Spins are opposed in all of the Co–Cr pairs at 2.70 Å.", "This is the lowest state found from 20 collinear starts. Some spins of a parallel start turned over by themselves, so there is no relaxed parallel state to compare with."]}}